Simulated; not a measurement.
{"formula": "Be2Ge2AsP3", "space_group": "C2", "property": "surface energy and band edges", "of": {"face": "(0 0 1)", "termination": "half a plane of As, with Be at 0.61 Å beneath it as cut"}, "method": {"name": "r²SCAN on a slab, with HSE06 for the band edges that are marked so", "program": "dft", "known_error": "In our tests on ten faces, ionisation energies were on average 0.4 eV off in HSE06 and 0.8 in r²SCAN, and up to 1.1 and 1.7 too low (MgO), and seven faces' affinities 0.3 and 0.4 eV off on average, and up to 0.9 and 1.2; the surface energy is untested."}, "notes": ["The band edges are the crystal's own, and leave out the face's states in the gap.", "The cut leaves half of one plane on each side, and a face that ends in a whole plane can have very different values.", "The cut breaks 6.5 Be–P (2.18 Å), 3.3 Be–As (2.25 Å) and 3.3 Ge–As (2.41 Å) bonds per nm², for the two new faces together.", "The slab is bare and stoichiometric. A learned potential (PET-OMat) chose its cut and starting positions, from which r²SCAN relaxed it, with its middle held. A reconstruction may have been missed."], "caution": "Some of these results are doubtful; see the notes after them.", "values": {"surface_energy_J_per_m2": 1.19, "ionisation_energy_eV": 4.85, "electron_affinity_eV": 3.82, "ionisation_energy_hse06_eV": 5.06, "electron_affinity_hse06_eV": 3.58, "gap_at_face_eV": 0.76, "empty_surface_states_below_conduction_bottom_eV": 0.27, "tensile_surface_stress_averaged_over_directions_N_per_m": 3.0, "outer_atoms_move_out_from_slab_middle_A": {"As": -0.1}}, "structure": {"cell": {"a": 11.739, "b": 5.235, "c": 5.241, "beta": 116.47}, "sites": [["Be", "4c", 0.1283, 0, 0.87], ["Ge", "4c", 0.1265, 0.513, 0.3815], ["As", "2a", 0, 0.2265, 0], ["P", "2b", 0, 0.7838, 0.5], ["P", "4c", 0.2499, 0.2571, 0.7739]], "relaxed_in": "r²SCAN", "starting_structure": "a calculated one from the Open Quantum Materials Database", "slab": {"atoms": 80, "thickness_A": 23.5, "surface_cell": {"a": 5.23, "b": 11.74, "gamma": 90.0}}}, "ground_state": {"method": "r²SCAN", "program": "dft", "energy_above_hull_meV_per_atom": 4, "magnetic_order": "none"}, "notes_on_the_results": {"notes": ["Relaxing moves Be atoms by up to 1.1 Å, so the values are of a face that has rearranged, and may no longer end as it was cut.", "Another cut of this face gives 1.31 J/m², as the mean of its two sides.", "Another cut of this face gives 1.17 J/m², as the mean of its two sides.", "The remaining notes are on the crystal's structure and ground state.", "At its size, the gap in r²SCAN is typically 20 to 40% too narrow, by our tests, and can be under half the real one."]}, "run_times": {"this_property": ["The learned potential PET-OMat, first guess at the structure, which DFT may not use (8 atoms): 12 s on 4 vCPUs (Intel Xeon).", "The learned potential PET-OMat, screening and relaxations of candidate slabs, 3 runs (at most 128 atoms): from 69 s (1 face) to 5.0 min (15 faces) on 16 vCPUs (AMD EPYC), summing to 7.4 min.", "r²SCAN single point, 36 runs: from 9 s (16 atoms, 126 k-points) to 3.3 min (80 atoms, 54 k-points, cell with vacuum) on 16 vCPUs (AMD EPYC), summing to 26 min.", "r²SCAN single point, 10 runs: from 9 s (8 atoms, 96 k-points) to 77 s (24 atoms, 25 k-points, cell with vacuum) on 4 vCPUs, summing to 4.1 min.", "r²SCAN relaxation in a fixed cell, 14 runs (cell with vacuum): from 15 s (24 atoms, 9 k-points, 5 steps) to 88 s (80 atoms, 10 k-points, 6 steps) on 16 vCPUs, summing to 10 min.", "r²SCAN relaxation in a fixed cell (48 atoms, 8 k-points, cell with vacuum, 7 steps): 5 s on one H100 GPU.", "r²SCAN single point with band energies, 6 runs (cell with vacuum): from 48 s (40 atoms, 25 k-points, bands at 20 k-points) to 2.1 min (80 atoms, 18 k-points, bands at 18 k-points) on 16 vCPUs (AMD EPYC), summing to 9.2 min.", "r²SCAN single point with band energies, 2 runs (8 atoms, bands at 1 k-point): 7 s (48 k-points) and 9 s (5×5×5 k-mesh) on 4 vCPUs (AMD EPYC).", "HSE06 single point with band energies (8 atoms, 5×5×5 k-mesh, bands at 3 k-points): 25 s on 16 vCPUs (Intel Xeon).", "HSE06 single point, 7 runs (cell with vacuum): from 3.3 min (24 atoms, 9 k-points) to 49 min (48 atoms, 8 k-points) on 16 vCPUs (AMD EPYC), summing to 2.4 h.", "Together these used 53 vCPU-hours and 5 s of an H100.", "These runs were for 8 cuts of its faces together."]}}